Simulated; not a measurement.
{"series": "A molecule breaks one of a surface atom's bonds (the etchant: HF; the proton's relay: H₂O; the surface: Si(111), with one H on each top Si atom; the site: 1; the bond: to *Si (a back bond); the atom's bonds to the solid: 1; the added atom: Ge)", "what_changes": "the atom's end groups", "about": "These values are gathered from the members' own records, and the series may have further members that aren't given here. A pair of members is compared in the methods that have both. The methods disagree on it if two put it in opposite orders, each by more than any stated margin, and it's otherwise too close to tell if one is within that margin. Signs are counted likewise. A percentage is null where the mean size is within the margin. Agreement between methods doesn't show that they're right.", "quantities": [{"quantity": "the barrier from the lowest earlier minimum on the surface to the saddle, in eV", "methods_and_checks": ["Plane-wave PAW DFT on slabs in the DFT code, with no zero-point terms. A learned potential proposed the structures, r²SCAN+rVV10 converged them, and any other method is a single point on those. Where 17 saddles from the same search were set against experiments, mostly for small molecules on silicon and metals, r²SCAN+rVV10's energy from the gas was off by 0.38 eV on average (70% of their mean size), and too low in 16. Against seven measured activation energies of eliminations from silanes, halodisilanes and germanes in the gas, r²SCAN+rVV10 with zero-point terms was off by 0.18 eV on average (8%), and missed our mark on the changes between like reactions (0.28 eV off, or about 100% of their mean size). On those molecules ωB97M-V (7%) and CCSD(T) (5%) met our marks. The highest step of one atom's removal didn't predict the measured activation energies of eight whole etches of Si and SiO₂, and missed our mark. Three of those, all by halogens or their atoms, had a stage for which no path to a stable product was found, and the other five were off by 0.8 eV on average (about 80%). RPBE has no dispersion term, so can put a state that dispersion binds, as it does a large adsorbed molecule, far too high. The methods' agreement is therefore also counted without it. A value “on a cluster” is a hybrid's on the slab, corrected to the named method on a cluster that is cut from it, and so isn't independent of that hybrid's."], "members": [{"r²SCAN+rVV10": 2.26, "CCSD(T) on a cluster": 2.72, "HSE06-D3(BJ)": 2.57, "rev-vdW-DF2": 2.3, "RPBE": 2.68, "ωB97M-V": 2.58}, {"r²SCAN+rVV10": 1.82, "CCSD(T) on a cluster": 2.35, "HSE06-D3(BJ)": 2.13, "rev-vdW-DF2": 1.93, "RPBE": 2.31, "ωB97M-V": 2.22}, {"r²SCAN+rVV10": 1.84, "CCSD(T) on a cluster": 2.13, "HSE06-D3(BJ)": 1.89, "rev-vdW-DF2": 1.83, "RPBE": 1.94, "ωB97M-V": 1.99}]}, {"quantity": "the largest rise on the whole way from the reactants to the products, any desorption included, in eV", "methods_and_checks": ["Plane-wave PAW DFT on slabs in the DFT code, with no zero-point terms. A learned potential proposed the structures, r²SCAN+rVV10 converged them, and any other method is a single point on those. Where 17 saddles from the same search were set against experiments, mostly for small molecules on silicon and metals, r²SCAN+rVV10's energy from the gas was off by 0.38 eV on average (70% of their mean size), and too low in 16. Against seven measured activation energies of eliminations from silanes, halodisilanes and germanes in the gas, r²SCAN+rVV10 with zero-point terms was off by 0.18 eV on average (8%), and missed our mark on the changes between like reactions (0.28 eV off, or about 100% of their mean size). On those molecules ωB97M-V (7%) and CCSD(T) (5%) met our marks. The highest step of one atom's removal didn't predict the measured activation energies of eight whole etches of Si and SiO₂, and missed our mark. Three of those, all by halogens or their atoms, had a stage for which no path to a stable product was found, and the other five were off by 0.8 eV on average (about 80%). RPBE has no dispersion term, so can put a state that dispersion binds, as it does a large adsorbed molecule, far too high. The methods' agreement is therefore also counted without it. A value “on a cluster” is a hybrid's on the slab, corrected to the named method on a cluster that is cut from it, and so isn't independent of that hybrid's."], "members": [{"r²SCAN+rVV10": 2.26, "CCSD(T) on a cluster": 2.72, "HSE06-D3(BJ)": 2.57, "rev-vdW-DF2": 2.3, "RPBE": 2.68, "ωB97M-V": 2.58}, {"r²SCAN+rVV10": 1.82, "CCSD(T) on a cluster": 2.35, "HSE06-D3(BJ)": 2.13, "rev-vdW-DF2": 1.93, "RPBE": 2.31, "ωB97M-V": 2.22}, {"r²SCAN+rVV10": 1.84, "CCSD(T) on a cluster": 2.13, "HSE06-D3(BJ)": 1.89, "rev-vdW-DF2": 1.83, "RPBE": 1.94, "ωB97M-V": 1.99}]}, {"quantity": "the saddle's energy from the gas, in eV", "methods_and_checks": ["Plane-wave PAW DFT on slabs in the DFT code, with no zero-point terms. A learned potential proposed the structures, r²SCAN+rVV10 converged them, and any other method is a single point on those. Where 17 saddles from the same search were set against experiments, mostly for small molecules on silicon and metals, r²SCAN+rVV10's energy from the gas was off by 0.38 eV on average (70% of their mean size), and too low in 16. Against seven measured activation energies of eliminations from silanes, halodisilanes and germanes in the gas, r²SCAN+rVV10 with zero-point terms was off by 0.18 eV on average (8%), and missed our mark on the changes between like reactions (0.28 eV off, or about 100% of their mean size). On those molecules ωB97M-V (7%) and CCSD(T) (5%) met our marks. The highest step of one atom's removal didn't predict the measured activation energies of eight whole etches of Si and SiO₂, and missed our mark. Three of those, all by halogens or their atoms, had a stage for which no path to a stable product was found, and the other five were off by 0.8 eV on average (about 80%). RPBE has no dispersion term, so can put a state that dispersion binds, as it does a large adsorbed molecule, far too high. The methods' agreement is therefore also counted without it. A value “on a cluster” is a hybrid's on the slab, corrected to the named method on a cluster that is cut from it, and so isn't independent of that hybrid's."], "members": [{"r²SCAN+rVV10": 1.06, "CCSD(T) on a cluster": 1.7, "HSE06-D3(BJ)": 1.46, "rev-vdW-DF2": 1.17, "RPBE": 2.04, "ωB97M-V": 1.52}, {"r²SCAN+rVV10": 0.83, "CCSD(T) on a cluster": 1.49, "HSE06-D3(BJ)": 1.26, "rev-vdW-DF2": 1.03, "RPBE": 1.96, "ωB97M-V": 1.31}, {"r²SCAN+rVV10": 1.02, "CCSD(T) on a cluster": 1.42, "HSE06-D3(BJ)": 1.14, "rev-vdW-DF2": 1.07, "RPBE": 1.59, "ωB97M-V": 1.24}]}, {"quantity": "the adsorption energy, in eV", "methods_and_checks": ["Plane-wave PAW DFT on slabs in the DFT code, with no zero-point terms. A learned potential proposed the structures, r²SCAN+rVV10 converged them, and any other method is a single point on those. Where 17 saddles from the same search were set against experiments, mostly for small molecules on silicon and metals, r²SCAN+rVV10's energy from the gas was off by 0.38 eV on average (70% of their mean size), and too low in 16. Against seven measured activation energies of eliminations from silanes, halodisilanes and germanes in the gas, r²SCAN+rVV10 with zero-point terms was off by 0.18 eV on average (8%), and missed our mark on the changes between like reactions (0.28 eV off, or about 100% of their mean size). On those molecules ωB97M-V (7%) and CCSD(T) (5%) met our marks. The highest step of one atom's removal didn't predict the measured activation energies of eight whole etches of Si and SiO₂, and missed our mark. Three of those, all by halogens or their atoms, had a stage for which no path to a stable product was found, and the other five were off by 0.8 eV on average (about 80%). RPBE has no dispersion term, so can put a state that dispersion binds, as it does a large adsorbed molecule, far too high. The methods' agreement is therefore also counted without it. A value “on a cluster” is a hybrid's on the slab, corrected to the named method on a cluster that is cut from it, and so isn't independent of that hybrid's."], "members": [{"r²SCAN+rVV10": -1.2, "CCSD(T) on a cluster": -1.02, "HSE06-D3(BJ)": -1.11, "rev-vdW-DF2": -1.12, "RPBE": -0.64, "ωB97M-V": -1.06}, {"r²SCAN+rVV10": -0.99, "CCSD(T) on a cluster": -0.86, "HSE06-D3(BJ)": -0.87, "rev-vdW-DF2": -0.9, "RPBE": -0.35, "ωB97M-V": -0.91}, {"r²SCAN+rVV10": -0.82, "CCSD(T) on a cluster": -0.71, "HSE06-D3(BJ)": -0.75, "rev-vdW-DF2": -0.76, "RPBE": -0.35, "ωB97M-V": -0.74}]}, {"quantity": "the reaction energy, in eV", "methods_and_checks": ["Plane-wave PAW DFT on slabs in the DFT code, with no zero-point terms. A learned potential proposed the structures, r²SCAN+rVV10 converged them, and any other method is a single point on those. Where 17 saddles from the same search were set against experiments, mostly for small molecules on silicon and metals, r²SCAN+rVV10's energy from the gas was off by 0.38 eV on average (70% of their mean size), and too low in 16. Against seven measured activation energies of eliminations from silanes, halodisilanes and germanes in the gas, r²SCAN+rVV10 with zero-point terms was off by 0.18 eV on average (8%), and missed our mark on the changes between like reactions (0.28 eV off, or about 100% of their mean size). On those molecules ωB97M-V (7%) and CCSD(T) (5%) met our marks. The highest step of one atom's removal didn't predict the measured activation energies of eight whole etches of Si and SiO₂, and missed our mark. Three of those, all by halogens or their atoms, had a stage for which no path to a stable product was found, and the other five were off by 0.8 eV on average (about 80%). RPBE has no dispersion term, so can put a state that dispersion binds, as it does a large adsorbed molecule, far too high. The methods' agreement is therefore also counted without it. A value “on a cluster” is a hybrid's on the slab, corrected to the named method on a cluster that is cut from it, and so isn't independent of that hybrid's."], "members": [{"r²SCAN+rVV10": -0.07, "CCSD(T) on a cluster": -0.03, "HSE06-D3(BJ)": 0.17, "rev-vdW-DF2": 0.06, "RPBE": -0.36, "ωB97M-V": -0.03}, {"r²SCAN+rVV10": 0.31, "CCSD(T) on a cluster": 0.29, "HSE06-D3(BJ)": 0.54, "rev-vdW-DF2": 0.46, "RPBE": 0.16, "ωB97M-V": 0.35}, {"r²SCAN+rVV10": -0.09, "CCSD(T) on a cluster": 0.04, "HSE06-D3(BJ)": 0.23, "rev-vdW-DF2": -0.01, "RPBE": -0.35, "ωB97M-V": -0.02}]}]}